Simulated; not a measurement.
{"series": "Ions by the loss of Me from SiMeFₙ, in the gas", "what_changes": "the number of F ligands, n", "about": "These values are gathered from the members' own records, and the series may have further members that aren't given here. A pair of members is compared in the methods that have both. The methods disagree on it if two put it in opposite orders, each by more than any stated margin, and it's otherwise too close to tell if one is within that margin. Signs are counted likewise. A percentage is null where the mean size is within the margin. Agreement between methods doesn't show that they're right.", "quantities": [{"quantity": "the threshold at 0 K of dissociative attachment, with the electron on what is lost, in eV", "methods_and_checks": ["A threshold is the least energy that an electron has to bring for the parts at rest, with no barrier or resonance calculated, and a negative one means that the step gives out energy. Single points in PySCF, in a triple-zeta basis with diffuse functions (quadruple zeta for CCSD(T)), on ωB97X-D3(BJ) structures, with a shared spin–orbit shift and, unless the value is vertical, zero-point energy. A member may never have been made. Each ion has the lowest form that any start reached. Other isomers weren't searched for, and may lie lower. Thresholds of attachment aren't checked against measurements."], "members": [{"member": "e⁻ + SiMe → Si + CH3⁻", "ωB97M-V": 2.98, "PBE0-D3(BJ)": 3.04, "r²SCAN-D4": 2.95, "B2GP-PLYP-D3(BJ)": 2.94, "CCSD(T)": 2.88}, {"member": "e⁻ + SiMeF → SiF + CH3⁻", "ωB97M-V": 3.23, "PBE0-D3(BJ)": 3.2, "r²SCAN-D4": 3.12, "B2GP-PLYP-D3(BJ)": 3.17, "CCSD(T)": 3.15}, {"member": "e⁻ + SiMeF2 → SiF2 + CH3⁻", "ωB97M-V": 1.58, "PBE0-D3(BJ)": 2.02, "r²SCAN-D4": 2.07, "B2GP-PLYP-D3(BJ)": 1.84, "CCSD(T)": 1.7}, {"member": "e⁻ + SiMeF3 → SiF3 + CH3⁻", "ωB97M-V": 4.39, "PBE0-D3(BJ)": 4.3, "r²SCAN-D4": 4.18, "B2GP-PLYP-D3(BJ)": 4.32, "CCSD(T)": 4.32}], "agreement": {"margin": 0.05, "all methods": {"on_each_member's_sign": {"agree": 4, "disagree": 0}, "on_each_pair's_order": {"agree": 6, "disagree": 0}}, "PBE0-D3(BJ) against ωB97M-V": {"on_each_member's_sign": {"agree": 4, "disagree": 0}, "on_each_pair's_order": {"agree": 6, "disagree": 0}, "mean_difference": 0.095, "mean_absolute_difference_as_percent_of_the_mean_size": 5.1, "mean_absolute_difference_in_changes_between_members_as_percent_of_their_mean_size": 19.4}, "r²SCAN-D4 against ωB97M-V": {"on_each_member's_sign": {"agree": 4, "disagree": 0}, "on_each_pair's_order": {"agree": 6, "disagree": 0}, "mean_difference": 0.035, "mean_absolute_difference_as_percent_of_the_mean_size": 6.9, "mean_absolute_difference_in_changes_between_members_as_percent_of_their_mean_size": 25.1}, "B2GP-PLYP-D3(BJ) against ωB97M-V": {"on_each_member's_sign": {"agree": 4, "disagree": 0}, "on_each_pair's_order": {"agree": 6, "disagree": 0}, "mean_difference": 0.0225, "mean_absolute_difference_as_percent_of_the_mean_size": 3.5, "mean_absolute_difference_in_changes_between_members_as_percent_of_their_mean_size": 11.6}, "CCSD(T) against ωB97M-V": {"on_each_member's_sign": {"agree": 4, "disagree": 0}, "on_each_pair's_order": {"agree": 6, "disagree": 0}, "mean_difference": -0.0325, "mean_absolute_difference_as_percent_of_the_mean_size": 3.0, "mean_absolute_difference_in_changes_between_members_as_percent_of_their_mean_size": 7.7}}}, {"quantity": "the threshold at 0 K of dissociative ionisation, in eV", "methods_and_checks": ["A threshold is the least energy that an electron has to bring for the parts at rest, with no barrier or resonance calculated, and a negative one means that the step gives out energy. Single points in PySCF, in a triple-zeta basis with diffuse functions (quadruple zeta for CCSD(T)), on ωB97X-D3(BJ) structures, with a shared spin–orbit shift and, unless the value is vertical, zero-point energy. A member may never have been made. Each ion has the lowest form that any start reached. Other isomers weren't searched for, and may lie lower. The check that follows covers only the members that are marked as within it. On 16 measured thresholds of dissociative ionisation (of halomethanes, three hydrides and three carbonyls), ωB97M-V is off by a mean of 0.25 eV (2.1%), which passes the limit of 3% that was set beforehand, as do its trends."], "members": [{"member": "e⁻ + SiMe → Si⁺ + CH3 + 2 e⁻", "ωB97M-V": 10.92, "PBE0-D3(BJ)": 11.16, "r²SCAN-D4": 11.12, "B2GP-PLYP-D3(BJ)": 10.89, "CCSD(T)": 11.04}, {"member": "e⁻ + SiMeF → SiF⁺ + CH3 + 2 e⁻", "ωB97M-V": 10.44, "PBE0-D3(BJ)": 10.65, "r²SCAN-D4": 10.56, "B2GP-PLYP-D3(BJ)": 10.46, "CCSD(T)": 10.56}, {"member": "e⁻ + SiMeF2 → SiF2⁺ + CH3 + 2 e⁻", "ωB97M-V": 12.43, "PBE0-D3(BJ)": 12.56, "r²SCAN-D4": 12.38, "B2GP-PLYP-D3(BJ)": 12.43, "CCSD(T)": 12.52}, {"member": "e⁻ + SiMeF3 → SiF3⁺ + CH3 + 2 e⁻", "ωB97M-V": 13.44, "PBE0-D3(BJ)": 13.46, "r²SCAN-D4": 13.3, "B2GP-PLYP-D3(BJ)": 13.38, "CCSD(T)": 13.45}], "agreement": {"margin": 0.05, "all methods": {"on_each_member's_sign": {"agree": 4, "disagree": 0}, "on_each_pair's_order": {"agree": 6, "disagree": 0}}, "PBE0-D3(BJ) against ωB97M-V": {"on_each_member's_sign": {"agree": 4, "disagree": 0}, "on_each_pair's_order": {"agree": 6, "disagree": 0}, "mean_difference": 0.15, "mean_absolute_difference_as_percent_of_the_mean_size": 1.3, "mean_absolute_difference_in_changes_between_members_as_percent_of_their_mean_size": 7.0}, "r²SCAN-D4 against ωB97M-V": {"on_each_member's_sign": {"agree": 4, "disagree": 0}, "on_each_pair's_order": {"agree": 6, "disagree": 0}, "mean_difference": 0.0325, "mean_absolute_difference_as_percent_of_the_mean_size": 1.1, "mean_absolute_difference_in_changes_between_members_as_percent_of_their_mean_size": 11.3}, "B2GP-PLYP-D3(BJ) against ωB97M-V": {"on_each_member's_sign": {"agree": 4, "disagree": 0}, "on_each_pair's_order": {"agree": 6, "disagree": 0}, "mean_difference": -0.0175, "mean_absolute_difference_as_percent_of_the_mean_size": 0.2, "mean_absolute_difference_in_changes_between_members_as_percent_of_their_mean_size": 2.6}, "CCSD(T) against ωB97M-V": {"on_each_member's_sign": {"agree": 4, "disagree": 0}, "on_each_pair's_order": {"agree": 6, "disagree": 0}, "mean_difference": 0.085, "mean_absolute_difference_as_percent_of_the_mean_size": 0.7, "mean_absolute_difference_in_changes_between_members_as_percent_of_their_mean_size": 3.4}}}, {"quantity": "the threshold at 0 K of dissociative attachment, with the electron on what remains, in eV", "methods_and_checks": ["A threshold is the least energy that an electron has to bring for the parts at rest, with no barrier or resonance calculated, and a negative one means that the step gives out energy. Single points in PySCF, in a triple-zeta basis with diffuse functions (quadruple zeta for CCSD(T)), on ωB97X-D3(BJ) structures, with a shared spin–orbit shift and, unless the value is vertical, zero-point energy. A member may never have been made. Each ion has the lowest form that any start reached. Other isomers weren't searched for, and may lie lower. Thresholds of attachment aren't checked against measurements."], "members": [{"member": "e⁻ + SiMe → Si⁻ + CH3", "ωB97M-V": 1.75, "PBE0-D3(BJ)": 1.52, "r²SCAN-D4": 1.3, "B2GP-PLYP-D3(BJ)": 1.64, "CCSD(T)": 1.52}, {"member": "e⁻ + SiMeF → SiF⁻ + CH3", "ωB97M-V": 2.54, "PBE0-D3(BJ)": 2.18, "r²SCAN-D4": 1.97, "B2GP-PLYP-D3(BJ)": 2.35, "CCSD(T)": 2.37}, {"member": "e⁻ + SiMeF2 → SiF2⁻ + CH3", "ωB97M-V": 1.44, "PBE0-D3(BJ)": 1.49, "r²SCAN-D4": 1.44, "B2GP-PLYP-D3(BJ)": 1.52, "CCSD(T)": 1.5}, {"member": "e⁻ + SiMeF3 → SiF3⁻ + CH3", "ωB97M-V": 1.89, "PBE0-D3(BJ)": 1.93, "r²SCAN-D4": 1.89, "B2GP-PLYP-D3(BJ)": 1.96, "CCSD(T)": 1.99}], "agreement": {"margin": 0.05, "all methods": {"on_each_member's_sign": {"agree": 4, "disagree": 0}, "on_each_pair's_order": {"agree": 5, "disagree": 1}}, "PBE0-D3(BJ) against ωB97M-V": {"on_each_member's_sign": {"agree": 4, "disagree": 0}, "on_each_pair's_order": {"agree": 5, "disagree": 0, "too_close_to_tell": 1}, "mean_difference": -0.125, "mean_absolute_difference_as_percent_of_the_mean_size": 8.9, "mean_absolute_difference_in_changes_between_members_as_percent_of_their_mean_size": 43.6}, "r²SCAN-D4 against ωB97M-V": {"on_each_member's_sign": {"agree": 4, "disagree": 0}, "on_each_pair's_order": {"agree": 5, "disagree": 1}, "mean_difference": -0.255, "mean_absolute_difference_as_percent_of_the_mean_size": 13.4, "mean_absolute_difference_in_changes_between_members_as_percent_of_their_mean_size": 62.8}, "B2GP-PLYP-D3(BJ) against ωB97M-V": {"on_each_member's_sign": {"agree": 4, "disagree": 0}, "on_each_pair's_order": {"agree": 6, "disagree": 0}, "mean_difference": -0.0375, "mean_absolute_difference_as_percent_of_the_mean_size": 5.9, "mean_absolute_difference_in_changes_between_members_as_percent_of_their_mean_size": 28.8}, "CCSD(T) against ωB97M-V": {"on_each_member's_sign": {"agree": 4, "disagree": 0}, "on_each_pair's_order": {"agree": 5, "disagree": 0, "too_close_to_tell": 1}, "mean_difference": -0.06, "mean_absolute_difference_as_percent_of_the_mean_size": 7.3, "mean_absolute_difference_in_changes_between_members_as_percent_of_their_mean_size": 35.5}}}]}